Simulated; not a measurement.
{"formula": "KHgF", "space_group": "P4/nmm", "property": "band gap", "method": {"name": "HSE06, without phonons or spin–orbit coupling, but for the values that name the coupling", "program": "dft", "known_error": "In our tests on 150 semiconductors to which it gave 1 to 4 eV, HSE06 missed the measured gap by 0.3 eV on average, and was up to about 1 eV too narrow in ionic ones."}, "notes": ["HSE06's band edges were sought on its k-mesh, at points where the ground state's bands lie at or near their edges, and where its own levels pointed to a narrower gap. So a place that symmetry doesn't fix is usually taken from those bands, and is only rough.", "The change that spin–orbit coupling makes to the gap is from HSE06 made self-consistent with it.", "In our tests on 16 gaps under 4 eV, HSE06 with the coupling was 0.2 eV narrower than measured on average, and it can be 1 eV narrower in an ionic crystal.", "Coordinates of k are in the reciprocal axes of the conventional cell."], "caution": "The crystal's structure or ground state is in some doubt; see the notes after the results.", "values": {"band_gap_eV": 1.53, "gap_type": "indirect", "valence_top_at": "A", "conduction_bottom_at": "near k = (0.39, 0, 0.44)", "least_direct_gap_eV": 1.84, "least_direct_gap_at": "M", "band_gap_with_spin_orbit_eV": 1.43, "least_direct_gap_with_spin_orbit_eV": 1.69}, "structure": {"origin_choice": 2, "cell": {"a": 3.655, "c": 10.344}, "sites": [["K", "2c", 0.25, 0.25, 0.132], ["Hg", "2c", 0.25, 0.25, 0.5962], ["F", "2c", 0.25, 0.25, 0.8797]], "relaxed_in": "r²SCAN+rVV10", "starting_structure": "a calculated one from the Alexandria database"}, "ground_state": {"method": "r²SCAN+rVV10", "program": "dft", "energy_above_hull_meV_per_atom": 107, "band_gap_eV": 1.46, "band_gap_with_spin_orbit_eV": 1.35, "magnetic_order": "none"}, "notes_on_the_results": {"notes": ["The remaining notes are on the crystal's structure and ground state.", "The crystal's strongest bonds, judged by their lengths, formed layers before its relaxation, and now form a three-dimensional network."]}, "run_times": {"this_property": ["HSE06 single point with band energies, 2 runs (6 atoms): 4 s (36 k-points, bands at 3 k-points) and 6 s (128 k-points, bands at 1 k-point) on 16 vCPUs (AMD EPYC).", "HSE06+SOC single point with band energies (6 atoms, 36 k-points, bands at 3 k-points): 35 s on 16 vCPUs (Intel Xeon).", "Together these used 12 vCPU-minutes."]}}